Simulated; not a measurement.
{"formula": "Zr2Ni2In", "space_group": "P4/mbm", "property": "vacancy", "of": {"defect": "Ni vacancy", "charge": 0}, "method": {"name": "r²SCAN supercell, relaxed in a fixed cell", "program": "dft", "known_error": "In 25 pure metals the vacancy's energy was 0.3 eV from the measured one on average and up to 1.1 eV off; no alloy or metallic compound was checked, and of magnetic compounds only two oxides, whose O vacancies were 0.3 and 0.9 eV too high."}, "notes": ["It is in a supercell of 60 atoms that repeats every 10.2 Å.", "In the compound the chemical potential of Ni is at most its element's, and wherever it is lower, the vacancy costs less by as much."], "values": {"formation_energy_with_its_atom_put_in_its_element_eV": 1.31, "the_same_with_no_atom_moved_eV": 1.4, "element_as": "ferromagnetic fcc Ni (space group Fm-3m)", "change_of_net_moment_muB": 0.0}, "structure": {"cell": {"a": 7.178, "c": 3.323}, "sites": [["Zr", "4g", 0.1678, 0.6678, 0], ["Ni", "4h", 0.3751, 0.8751, 0.5], ["In", "2b", 0, 0, 0.5]], "relaxed_in": "r²SCAN", "starting_structure": "a calculated one from the Materials Project"}, "ground_state": {"method": "r²SCAN", "program": "dft", "energy_above_hull_meV_per_atom": 0, "magnetic_order": "none"}, "notes_on_the_results": {"notes": ["Relaxing moves the nearest atoms: 1 Ni by 0.05 Å inwards; 6 Zr by 0.03 Å inwards; 2 In by 0.02 Å outwards.", "A learned potential (PET-OMat) gave DFT its first guess, and found no other low minimum by pushing the atoms around this vacancy."]}, "run_times": {"this_property": ["The learned potential PET-OMat, relaxations of a supercell with a vacancy (59 atoms, 1 defect position): 31 s on 16 vCPUs (AMD EPYC).", "r²SCAN relaxation in a fixed cell, 2 runs (16 k-points, 4 steps): 35 s (59 atoms) and 37 s (60 atoms) on 16 vCPUs (AMD EPYC).", "r²SCAN single point, 4 runs (59 atoms): from 24 s (16 k-points) to 2.6 min (147 k-points) on 16 vCPUs (AMD EPYC), summing to 5.1 min.", "r²SCAN single point, 2 runs (10 atoms): 9 s (96 k-points) and 24 s (882 k-points) on 4 vCPUs (AMD EPYC).", "Together these used 1.9 vCPU-hours.", "Its runs, timed or not, include those on the perfect crystal, but not any shared ones behind its element's energy."]}}